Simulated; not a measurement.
{"formula": "Mg5Rh2Zn5", "space_group": "C2/m", "property": "plasma frequency and Fermi velocity", "method": {"name": "r²SCAN", "program": "The DFT code and BoltzTraP2 26.3.1", "known_error": "In our tests on 28 metals, its plasma frequencies missed the measured ones by 13% in the median and were mostly too high, most of all in the magnets Fe and FeSn, at 1.7 and 2.6 times the measured."}, "notes": ["BoltzTraP2 interpolated the bands from 2101 irreducible k-points. The sums over the Fermi surface are at 300 K, without spin–orbit coupling. The plasma frequency is Drude's, unscreened. All electrons are taken to have one mean free path λ, which isn't calculated. Correlations that make electrons heavier are left out."], "values": {"plasma_frequency_eV": 5.33, "rms_fermi_velocity_1e5_m_per_s": 6.8, "resistivity_times_mean_free_path_1e-16_ohm_m2": 12.8, "lowest_plasma_frequency_eV": 3.41, "highest_plasma_frequency_eV": 6.18, "resistivity_times_mean_free_path_along_best_axis_1e-16_ohm_m2": 10.0, "resistivity_times_mean_free_path_along_worst_axis_1e-16_ohm_m2": 24.0}, "structure": {"cell": {"a": 7.59, "b": 4.434, "c": 12.208, "beta": 103.31}, "sites": [["Mg", "2a", 0, 0, 0], ["Mg", "4i", 0.1918, 0, 0.5952], ["Mg", "4i", 0.2696, 0, 0.8311], ["Rh", "4i", 0.4403, 0, 0.2892], ["Zn", "2d", 0, 0.5, 0.5], ["Zn", "4i", 0.1063, 0, 0.2934], ["Zn", "4i", 0.3608, 0, 0.0694]], "relaxed_in": "r²SCAN", "starting_structure": "a calculated one from the Alexandria database"}, "ground_state": {"method": "r²SCAN", "program": "dft", "energy_above_hull_meV_per_atom": 111, "magnetic_order": "none"}, "notes_on_the_results": {"notes": ["The plasma frequency is 6.18 eV along b, 5.96 along a and 3.41 normal to the ab plane, with a root mean square of 5.33. On their own k-mesh, these sums have 0.39 states per eV and atom at the Fermi level.", "The resistivity times λ is 10.0 × 10⁻¹⁶ Ω m² along b, 10.8 along a and 24.0 normal to the ab plane, with a harmonic mean of 12.8."]}, "run_times": {"this_property": ["r²SCAN single point with band energies, 8 runs (12 atoms, 243 k-points): from 14 s (bands at 107 k-points) to 48 s (bands at 1,050 k-points) on 16 vCPUs, summing to 3.5 min.", "BoltzTraP2, band interpolation and Boltzmann transport, 4 runs (12 atoms, 8 bands): from 9 s (107 irreducible k-points) to 27 s (2,101 irreducible k-points) on 4 vCPUs (AMD EPYC), summing to 57 s.", "Together these used 60 vCPU-minutes."]}}